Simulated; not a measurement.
{"formula": "MgNiCo5O12", "space_group": "P1", "property": "altermagnetism and spin splitting", "method": {"name": "r²SCAN+U+rVV10 (U = 2.4 eV on Ni and 2.3 eV on Co)", "program": "dft", "known_error": "Its classing of a given order agreed with a second analysis for all 137 antiferromagnets in our tests, so it is as sure as the calculated order and structure."}, "notes": ["These values belong to the calculated collinear order, which may well not be the real one, and another order would have others.", "The remaining notes are on the crystal's structure and ground state.", "In our tests on oxides, the gap in r²SCAN with a U missed measured ones by 0.5 eV on average, and was about as often too wide as too narrow.", "r²SCAN+U+rVV10 can choose the wrong magnetic order, or give one to a crystal that really has none."], "caution": "The crystal's structure or ground state is in some doubt; see the notes after the results.", "structure": {"cell": {"a": 4.825, "b": 4.826, "c": 9.331, "alpha": 85.14, "beta": 80.11, "gamma": 60}, "sites": [["Mg", "1a", 0.0889, -0.1592, 0.0021], ["Ni", "1a", 0.1809, 0.8394, 0.7259], ["Co", "1a", 0.0018, 0.1722, 0.2628], ["Co", "1a", 0.3357, 0.5032, 0.2659], ["Co", "1a", 0.5101, 0.1728, 0.7386], ["Co", "1a", 0.6658, 0.8381, 0.2659], ["Co", "1a", 0.844, 0.5061, 0.7367], ["O", "1a", 0.0385, 0.5167, 0.1531], ["O", "1a", -0.0322, 0.8362, 0.3649], ["O", "1a", 0.1394, 0.1588, 0.8436], ["O", "1a", 0.2085, 0.4998, 0.6334], ["O", "1a", 0.3656, 0.8333, 0.1539], ["O", "1a", 0.305, 0.1706, 0.3638], ["O", "1a", 0.4608, 0.5231, 0.8434], ["O", "1a", 0.5546, 0.8357, 0.6334], ["O", "1a", 0.6312, 0.5076, 0.3638], ["O", "1a", 0.7107, 0.1606, 0.1539], ["O", "1a", 0.8726, 0.1817, 0.6331], ["O", "1a", 0.8252, 0.8373, 0.8434]], "relaxed_in": "r²SCAN+U+rVV10 (U = 2.4 eV on Ni and 2.3 eV on Co)", "starting_structure": "a calculated one from the Materials Project"}, "values": {"is_altermagnet": false, "largest_spin_moment_within_a_sphere_μB": 1.01}, "ground_state": {"method": "r²SCAN+U+rVV10", "program": "dft", "energy_above_hull_meV_per_atom": 136, "magnetic_order": "antiferromagnetic"}, "notes_on_the_results": {"notes": ["In the calculated order, spins are opposed in all of the Co2–Co4 pairs at 2.78 Å and in none at 2.80 Å. An element's sites are numbered as they come in the structure. The real crystal's pattern can be another.", "It isn't an altermagnet, since a translation takes one spin's atoms to the other's, which makes the two spins' bands the same at every k-point. None of the orders that were searched is one.", "The remaining notes are on the crystal's structure and ground state.", "The crystal's relaxation moved far from the starting structure.", "The crystal's structure is within 0.1 Å of space group Cm."]}}